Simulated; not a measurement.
{"formula": "RuCuGa2", "space_group": "Cmme", "property": "orbital make-up of the electronic states", "method": {"name": "r²SCAN, with Löwdin's projections of the states", "program": "our DFT code", "known_error": "In our tests on 61 crystals, our DFT code and VASP agreed within 0.05 eV on a centre and 1 point on a share nine times in ten, but another choice of orbitals often changes a share by 10 to 60% of itself, and typically moves a centre by 0.1 eV, or by 0.3 for an early metal's d and 0.7 for a metal's p."}, "notes": ["Our DFT code projects the states on free atoms' orbitals, made orthogonal by Löwdin's method, and our own script averages over energy, so counts and shares are approximate.", "A shell's centre is the mean energy of the middle 80% of its filled states, over all its element's atoms, and its marks are the means around their 10% and 90% points. Its count includes its share of the bonds, so a formally empty shell has one too.", "Energies are from the Fermi level, and states are counted down to −12 eV, or −17 for Ga 4s and Ga 4p. A shell may have gaps between its marks, so its centre is a mean and needn't be a level. Weight in a distant band can pull a mark far out, and the centre too.", "Densities of states are of both spins, and are converged to about 5%, except beside narrow peaks and in dips. Those at the Fermi level are averaged over about 0.1 eV, so beside a steep edge they take in its tail.", "The rest of the states lies in shells that aren't named, such as most elements' outer s, or in no orbital, as between the atoms. Most metals' empty p shells aren't projected on, so their neighbours' counts and shares take in part of that weight."], "values": {"filled_shells": {"Ru 4d": {"electrons_per_atom": 7.5, "centre_eV": -2.22, "lower_mark_eV": -4.9, "upper_mark_eV": -0.6}, "Cu 3d": {"electrons_per_atom": 9.7, "centre_eV": -3.09, "lower_mark_eV": -4.2, "upper_mark_eV": -1.8}, "Ga 4s": {"electrons_per_atom": 1.0, "centre_eV": -7.05, "lower_mark_eV": -10.2, "upper_mark_eV": -2.3}, "Ga 4p": {"electrons_per_atom": 2.2, "centre_eV": -4.12, "lower_mark_eV": -8.6, "upper_mark_eV": -1.0}}, "states_at_the_fermi_level_per_eV_per_atom": 0.31, "mean_states_per_eV_per_atom_in_ranges_from_the_fermi_level": {"−1.5 to 0 eV": 0.68, "−0.3 to 0 eV": 0.3, "0 to 0.3 eV": 0.46, "0 to 1.5 eV": 0.18}, "shares_at_the_fermi_level_percent": {"Ru 4d": 60, "Ga 4p": 23, "Cu 3d": 6, "Ga 4s": 4, "the rest": 7}, "states_at_the_fermi_level_per_eV_per_atom_of_its_element": {"Ru 4d": 0.74, "Cu 3d": 0.07, "Ga 4s": 0.027, "Ga 4p": 0.14}}, "structure": {"cell": {"a": 5.018, "b": 8.276, "c": 5.155}, "sites": [["Ru", "4g", 0, 0.25, 0.3118], ["Cu", "4a", 0.25, 0, 0], ["Ga", "4b", 0.25, 0, 0.5], ["Ga", "4g", 0, 0.25, 0.8195]], "relaxed_in": "r²SCAN", "starting_structure": "a calculated one, made by putting other elements into a structure from the Materials Project or the Crystallography Open Database and relaxing it with the learned potential PET-OMat"}, "ground_state": {"method": "r²SCAN", "program": "our DFT code", "energy_above_hull_meV_per_atom": 45, "magnetic_order": "none"}, "notes_on_the_results": {"notes": ["Within 1.5 eV of the Fermi level the density of states, per eV and atom and averaged over about 0.1 eV, is highest (1.27) at the lower end of that range. Within 1.5 eV of the Fermi level it is lowest (0.040) at +1.15 eV."]}, "run_times": {"this_property": ["Our DFT code, r²SCAN single point with density of states (8 atoms, 448 k-points, 2,925-point k-mesh for the density of states): 22 s on 16 vCPUs (AMD EPYC)."]}}